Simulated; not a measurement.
{"formula": "Sr3MnNb2O9", "space_group": "P-3m1", "property": "magnetic ordering temperature, exchange couplings and magnons", "method": {"name": "r²SCAN+U (U = 1.7 eV on Mn) fit to collinear orders' energies, with a classical Monte Carlo", "program": "The DFT code and UppASD 6.0.2", "known_error": "On oxides and fluorides with a U it was mostly too low, and came within a quarter of the measured ordering temperature for 7 of 9 in our first test but only 1 of 11 in a second, where it gave 0.1 to 2 times the measured one, and it was far too high for a ferromagnetic iodide."}, "notes": ["These values belong to the calculated collinear order, which may well not be the real one, and another order would have others.", "The couplings are from the energies of collinear orders, with the relaxed crystal held. 6 runs were made, in cells of up to 30 atoms. The k-meshes have 24 to 36 points.", "They are fitted to E = −Σ J e·e over pairs of unit vectors, so a positive J favours parallel spins. There are 3 couplings, out to 9.1 Å, which take in those of longer bonds. They have as many terms as there are energies, so nothing tests the fit.", "The model leaves out anisotropy, which can hold a collinear order against a small gain.", "The Curie–Weiss temperature is much rougher than an ordering temperature, and can have the wrong sign where couplings compete.", "A coupling's neighbours are the number of such pairs that an atom of its first site has, on average.", "With the same couplings, quantum spins S would have mean-field and Curie–Weiss temperatures (S + 1)/S times as large as these classical ones.", "With a U the couplings and magnons may still be too strong. Classical spins order too low, which can hide that in the temperature.", "The remaining notes are on the crystal's structure and ground state.", "In our tests on oxides of divalent Mn or Ni, the gap in r²SCAN with a U was mostly too narrow, by up to 1.8 eV.", "r²SCAN+U can choose the wrong magnetic order, or give one to a crystal that really has none."], "caution": "Some of these results are doubtful; see the notes after them.", "structure": {"cell": {"a": 5.717, "c": 7.043}, "sites": [["Sr", "1a", 0, 0, 0], ["Sr", "2d", "1/3", "2/3", 0.3314], ["Mn", "1b", 0, 0, 0.5], ["Nb", "2d", "1/3", "2/3", 0.8235], ["O", "3e", 0.5, 0, 0], ["O", "6i", 0.1712, 0.8288, 0.6776]], "relaxed_in": "r²SCAN+U (U = 1.7 eV on Mn)", "starting_structure": "a calculated one from the Open Quantum Materials Database"}, "values": {"neel_temperature_K": null, "mean_field_temperature_K": null, "curie_weiss_temperature_K": -39, "model_keeps_the_order": false, "magnon_bandwidth_meV": null, "mean_spins_with_what_they_induce_μB": {"Mn": 5.0}, "chief_couplings": [{"pair": "Mn–Mn", "distance_Å": 5.72, "neighbours": 6, "spins": "67% opposed", "J_meV": -1.42}, {"pair": "Mn–Mn", "distance_Å": 7.04, "neighbours": 2, "spins": "parallel", "J_meV": -0.1}, {"pair": "Mn–Mn", "distance_Å": 9.07, "neighbours": 12, "spins": "67% opposed", "J_meV": -0.11}]}, "ground_state": {"method": "r²SCAN+U", "program": "dft", "energy_above_hull_meV_per_atom": 7, "magnetic_order": "antiferromagnetic"}, "notes_on_the_results": {"notes": ["All of one atom's couplings add up to: Mn +3.07 meV. In such a sum each counts as positive where it favours this order. In the model, parallel spins lie 6.5 meV per spin above this order, with the structure held.", "Cooled in UppASD, the model ends in a spiral or canted state, 0.82 meV per spin below this order. That gain is 34.7% of the cooled state's energy. In that state the Mn–Mn pairs at 5.72 Å that are parallel in this order have a mean cosine of −0.50, and the Mn–Mn pairs at 5.72 Å that are opposed in this order have a mean cosine of −0.50.", "In a classical Monte Carlo (UppASD) the cooled state orders at 8.8 K, against 18 K in mean field. Since that state isn't the collinear order that was calculated, neither of its temperatures is given as a value.", "The remaining notes are on the crystal's structure and ground state.", "The crystal lies 7 meV per atom above another structure of this formula, one from our own calculations in space group P321."]}, "run_times": {"this_property": ["r²SCAN+U single point, 4 runs (30 atoms, 24 k-points, spin-polarised): 9 to 14 s each on 16 vCPUs (AMD EPYC), summing to 44 s.", "r²SCAN+U single point, 2 runs (30 atoms, 36 k-points, spin-polarised): 21 to 27 s each on 4 vCPUs (AMD EPYC).", "UppASD, classical Heisenberg Monte Carlo temperature scan with the model's ground state (2 spins and 20 couplings per cell, supercells of some thousands of spins): 28 s on 16 vCPUs (Intel Xeon).", "Together these used 22 vCPU-minutes."]}}